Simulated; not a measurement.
{"formula": "C16H20CoN14", "space_group": "P-1", "property": "relaxed structure and formation energy", "method": {"name": "r²SCAN+rVV10", "program": "dft", "known_error": "On molecular and organic crystals with hydrogen in our tests, none with a Hubbard U, it put 14 formation energies 0.1 eV per atom below their measured enthalpies, and made volumes 5% too small, on average. Its competing phases and elements may have used any of our builds. Put on one zero, their energies agreed within 0.13 meV per atom in nine of ten, but about one magnetic run in fifty ended in another state."}, "notes": ["DFT took every step of the relaxation. No distortion of lower symmetry was looked for, except any that an order of spins or orbitals brings, so the crystal may be unstable against one.", "The hull is built from a list of measured and predicted phases of these elements, in the same method. Most of those were relaxed by a learned potential and then loosely by DFT, which in a few left the potential's cell as it was.", "In our tests the cohesive energies of 22 transition metals missed by 0.4 eV per atom on average, and a compound carries its elements' errors in proportion.", "The formation energy leaves out zero-point energy, which matters with so much hydrogen, and in our tests those of compounds rich in N–H bonds lay 0.06 to 0.19 eV per atom below their measured enthalpies.", "The cohesive energy is relative to free atoms, and not to free molecules.", "An organic compound can lie far above the hull and still keep, since its bonds change only over high barriers.", "The groups are judged by their atoms' distances, and leave out bonds to metals.", "A label such as C1 counts that element's sites, in the structure's order.", "The formation energy is relative to ferromagnetic fcc Co (lower in r²SCAN+rVV10 than its usual form), graphite, N₂ molecules and H₂ molecules.", "Our list of phases has no other structure of this formula, so none was compared.", "Without a U, the gap in r²SCAN+rVV10 of a compound with moments on an open d shell can be several times too narrow.", "r²SCAN+rVV10 can choose the wrong magnetic order, or give one to a crystal that really has none."], "caution": "Some of these results are doubtful; see the notes after them.", "structure": {"cell": {"a": 6.529, "b": 8.025, "c": 9.312, "alpha": 68.69, "beta": 81.21, "gamma": 83.96}, "sites": [["Co", "1a", 0, 0, 0], ["C", "2i", 0.0373, 0.1855, 0.6715], ["C", "2i", 0.1425, 0.7251, 0.8381], ["C", "2i", 0.1461, 0.9197, 0.2933], ["C", "2i", 0.2277, 0.6205, 0.0862], ["C", "2i", 0.2963, 0.3766, 0.553], ["C", "2i", 0.298, 0.2966, 0.7313], ["C", "2i", 0.3792, 0.1128, 0.1408], ["C", "2i", 0.4152, 0.0662, 0.3125], ["N", "2i", 0.1082, 0.3054, 0.5347], ["N", "2i", 0.1311, 0.7257, 0.7137], ["N", "2i", 0.1384, 0.1632, 0.7881], ["N", "2i", 0.143, 0.7434, 0.9711], ["N", "2i", 0.2064, 0.0054, 0.1471], ["N", "2i", 0.2528, 0.941, 0.3962], ["N", "2i", 0.2974, 0.5221, 0.1964], ["H", "2i", 0.0594, 0.3249, 0.431], ["H", "2i", 0.2243, 0.876, 0.5136], ["H", "2i", 0.2558, 0.3989, 0.7839], ["H", "2i", 0.2849, 0.5225, 0.5083], ["H", "2i", 0.3367, 0.2553, 0.0865], ["H", "2i", 0.3949, 0.1851, 0.3449], ["H", "2i", 0.4323, 0.333, 0.4885], ["H", "2i", 0.4492, 0.2363, 0.7647], ["H", "2i", 0.4308, 0.9973, 0.6645], ["H", "2i", 0.5168, 0.0806, 0.071]], "relaxed_in": "r²SCAN+rVV10", "before_relaxation": {"source": "a measured one from the Crystallography Open Database", "space_group": "P-1", "cell": {"a": 6.784, "b": 8.097, "c": 9.462, "alpha": 67.89, "beta": 82.44, "gamma": 86.53}, "sites": [["Co", "1a", 0, 0, 0], ["C", "2i", 0.0366, 0.1877, 0.6713], ["C", "2i", 0.1395, 0.735, 0.8392], ["C", "2i", 0.1452, 0.9197, 0.2919], ["C", "2i", 0.2186, 0.6288, 0.085], ["C", "2i", 0.2904, 0.3801, 0.5476], ["C", "2i", 0.2944, 0.3041, 0.7238], ["C", "2i", 0.3763, 0.1132, 0.142], ["C", "2i", 0.411, 0.0655, 0.3113], ["N", "2i", 0.1063, 0.3047, 0.533], ["N", "2i", 0.1324, 0.7323, 0.7184], ["N", "2i", 0.1343, 0.1703, 0.7851], ["N", "2i", 0.1381, 0.7559, 0.9709], ["N", "2i", 0.2022, 0.0079, 0.1482], ["N", "2i", 0.2538, 0.9357, 0.3939], ["N", "2i", 0.285, 0.5277, 0.1908], ["H", "2i", 0.063, 0.316, 0.449], ["H", "2i", 0.23, 0.887, 0.488], ["H", "2i", 0.2685, 0.3996, 0.7656], ["H", "2i", 0.2848, 0.5121, 0.506], ["H", "2i", 0.3488, 0.2424, 0.092], ["H", "2i", 0.3953, 0.1716, 0.3401], ["H", "2i", 0.4078, 0.3396, 0.4946], ["H", "2i", 0.4249, 0.2477, 0.7506], ["H", "2i", 0.4554, 0.988, 0.6691], ["H", "2i", 0.4945, 0.081, 0.0838]]}}, "values": {"formation_energy_eV_per_atom": -0.003, "energy_above_hull_meV_per_atom": 207, "cohesive_energy_eV_per_atom": 4.75, "band_gap_eV": 1.75, "gap_is_direct": false, "least_direct_gap_eV": 1.82, "density_g_per_cm3": 1.73, "volume_Å3_per_atom": 8.79, "magnetic_order": "ferromagnetic", "kind_of_order_is_decided_in_this_method": false, "net_moment_μB_per_formula_unit": 3.0, "covalent_groups_of_non_metals_per_formula_unit": {"C6H10N4": 2, "C2N3": 2}, "dimensions_of_bonding": 0, "is_polar": false, "nearest_neighbours_Å": {"N–H": 1.02, "C–H": 1.09, "C–N": 1.17, "Co–N": 2.06}, "neighbours": {"Co": "6 N (2 at 2.06, 2 at 2.08 and 2 at 2.26 Å) [CoN₆ octahedron, angles 79 to 101°]", "C1 and C3": "2 N at 1.30 to 1.34 Å and 1 C at 1.46 Å", "C2": "2 N at 1.17 and 1.30 Å (173° apart)", "C4": "2 N at 1.17 and 1.31 Å (174° apart)", "C5, C6, C7 and C8": "2 H at 1.09 Å (107 to 109° apart), 1 N at 1.46 to 1.47 Å and 1 C at 1.55 Å (N–C–C 102 to 105°)", "N1 and N6": "1 H at 1.02 Å and 2 C at 1.33 to 1.47 Å (C–N–C 108 to 109°)", "N2 and N7": "1 C at 1.17 Å", "N3 and N5": "2 C (1 at 1.30 and 1 at 1.47 Å) (107° apart) and 1 Co at 2.06 to 2.08 Å", "N4": "2 C at 1.30 and 1.31 Å (122° apart) and 1 Co at 2.26 Å", "H1": "1 N at 1.02 Å, facing 1 N at 2.13 Å (N–H···N 154°)", "H2": "1 N at 1.02 Å, facing 1 N at 1.86 Å (N–H···N 166°)", "H3, H4, H5, H6, H7, H8, H9 and H10": "1 C at 1.09 Å"}, "lowest_mixture_of_other_formulas": [{"formula": "C3H6N6", "space_group": "P2_1/c", "share_of_atoms": 0.539, "formation_energy_eV_per_atom": -0.23}, {"formula": "NH3", "space_group": "P2_13", "share_of_atoms": 0.235, "formation_energy_eV_per_atom": -0.365, "structure_is_from": "the Materials Project"}, {"formula": "C", "share_of_atoms": 0.206}, {"formula": "Co", "share_of_atoms": 0.02}], "energy_above_that_mixture_meV_per_atom": 207}, "measured": ["Measured at 150 K: a = 6.784 Å, b = 8.097 Å, c = 9.462 Å, α = 67.89°, β = 82.44° and γ = 86.53° (Mohamadou et al., New Journal of Chemistry, 2003; COD 7050525). The relaxed volume is 6.0% smaller. In the measured cell, the relaxed fractional coordinates put every atom but H within 0.11 Å of its measured place, and every H within 0.23 Å. A measured place of H is often rough, above all where it was found with X-rays, which hardly see H and put it too near the atom that it is bonded to."], "notes_on_the_results": {"notes": ["Another state ties with parallel spins, which are shown by convention.", "The lowest orders that were compared lie within 1 meV per magnetic atom of each other, so in this method the crystal would order only below about 10 K, if at all, unless other pairs of spins couple more strongly.", "Its volume ends 6% smaller than in the measured structure from which it began. The calculation leaves out thermal and zero-point expansion.", "The strongest bonds, judged by their lengths, form separate CoC₁₆N₁₄H₂₀ groups, and the shortest contact between those is N–H at 1.86 Å. Between atoms other than H it is N–N at 2.87 Å.", "Started from a learned potential's guess instead, DFT ends with 36 of the 51 atoms over 0.15 Å from the places that are given, by up to 0.63 Å for H, in a cell that is strained by up to 25%. That is 154 meV higher for all 51 atoms together, though on another k-mesh.", "The magnetic order is undecided, since the lowest states are too close to rank with confidence.", "With one of its ions in another spin state, the crystal lies lower than in the state to which the values belong.", "The band gap runs from the top of the valence bands at the zone-boundary point k = (0, 0, 0.5) in the majority spin to the bottom of the conduction bands at Γ in the other. The least direct gap within one spin lies at a point near k = (0.14, 0.16, 0.47). Here k is in the reciprocal axes of the conventional cell."]}, "run_times": {"relaxation_and_ground_state": ["The learned potential PET-OMat, first guess at the structure, which DFT may not use (51 atoms): 31 s on 4 vCPUs (AMD EPYC).", "r²SCAN+rVV10 single point, 34 runs: from 6 s (51 atoms, 18 k-points, light settings) to 43 s (51 atoms, 96 k-points, spin-polarised) on 16 vCPUs (AMD EPYC), summing to 7.2 min.", "r²SCAN+rVV10 relaxation, 11 runs (spin-polarised): from 23 s (51 atoms, 45 k-points, 2 steps) to 2.1 min (51 atoms, 36 k-points, 18 steps) on 16 vCPUs (AMD EPYC), summing to 10 min.", "r²SCAN+rVV10 single point with band energies, 2 runs (51 atoms, 96 k-points, spin-polarised): 47 s (bands at 45 k-points) and 67 s (bands at 117 k-points) on 16 vCPUs (AMD EPYC).", "Together these used 5.1 vCPU-hours."]}}